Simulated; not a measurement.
{"formula": "Mg4VO5", "space_group": "I4/m", "property": "surface energy and band edges", "of": {"face": "(1 1 0)", "termination": "half a plane of VO, with MgO at 0.95 Å beneath it as cut"}, "method": {"name": "r²SCAN+U (U = 1 eV on V) on a slab", "program": "dft", "known_error": "Magnets with a gap are untested, and on ten faces of other crystals ionisation energies were on average 0.8 eV too low in r²SCAN and 0.4 eV off in HSE06, and up to 1.7 and 1.1 too low. No slab in those tests had a U."}, "notes": ["The slab was started in the crystal's magnetic order, and no other was tried at the face.", "The band edges are the crystal's own, and leave out the face's states in the gap.", "The moments are sizes, for each element's outermost atoms, however deep those lie. Each is within a sphere whose radius is about 0.4 of its atom's shortest bond, so a change in that bond at the face changes the value by that alone.", "The cut leaves half of one plane on each side, and a face that ends in a whole plane can have very different values.", "The cut breaks 19.9 Mg–O (2.10 to 2.12 Å) and 10.0 V–O (2.16 Å) bonds per nm², for the two new faces together.", "With a U, the d or f electrons at a face may have several states, and no other was sought.", "The slab is bare and stoichiometric. A learned potential (PET-OMat) chose its cut and starting positions, from which r²SCAN+U relaxed it, with its middle held. A reconstruction may have been missed.", "The remaining notes are on the crystal's structure and ground state.", "A non-collinear magnetic order, of which none was calculated, may be lower.", "In our tests on oxides, the gap in r²SCAN with a U missed measured ones by 0.5 eV on average, and was about as often too wide as too narrow.", "r²SCAN+U can choose the wrong magnetic order, or give one to a crystal that really has none."], "caution": "The crystal's structure or ground state is in some doubt; see the notes after the results.", "values": {"surface_energy_J_per_m2": 1.95, "ionisation_energy_eV": 2.65, "electron_affinity_eV": 0.1, "gap_at_face_eV": 0.79, "empty_surface_states_below_conduction_bottom_eV": 1.76, "tensile_surface_stress_averaged_over_directions_N_per_m": 1.7, "outer_atoms_move_out_from_slab_middle_A": {"V": 0.01, "O": -0.02}, "moment_within_spheres_of_topmost_atoms_μB": {"V": 2.14}, "their_moment_within_spheres_in_the_crystal_μB": {"V": 2.2}}, "structure": {"cell": {"a": 6.692, "c": 4.237}, "sites": [["Mg", "8h", 0.1995, 0.3988, 0], ["V", "2a", 0, 0, 0], ["O", "2b", 0, 0, 0.5], ["O", "8h", 0.1035, 0.6944, 0]], "relaxed_in": "r²SCAN+U (U = 1 eV on V)", "starting_structure": "a calculated one from the Alexandria database", "slab": {"atoms": 200, "thickness_A": 23.7, "surface_cell": {"a": 8.47, "b": 9.46, "gamma": 90.0}}}, "ground_state": {"method": "r²SCAN+U", "program": "dft", "energy_above_hull_meV_per_atom": 12, "magnetic_order": "antiferromagnetic"}, "notes_on_the_results": {"notes": ["A calculation of the band edges in HSE06 failed.", "Another cut of this face gives 1.85 J/m².", "The remaining notes are on the crystal's structure and ground state.", "The lowest calculated mixture of competing phases rests on the fitted energy of V, with which that metal's compounds are usually off by 0.1 eV for each of its atoms, and seldom by over 0.3. Alloys and other metal-rich compounds of V are left out in r²SCAN+U, and one of them might lower the mixture."]}, "run_times": {"this_property": ["The learned potential PET-OMat, first guess at the structure, which DFT may not use (40 atoms): 17 s on 4 vCPUs (Intel Xeon).", "The learned potential PET-OMat, screening and relaxations of candidate slabs, 5 runs: from 11 s (at most 96 atoms) to 4.3 min (at most 200 atoms, 8 faces) on 16 vCPUs, summing to 9.7 min.", "r²SCAN+U relaxation in a fixed cell, 7 runs (spin-polarised, cell with vacuum): from 67 s (120 atoms, 4 k-points, 6 steps) to 8.2 min (320 atoms, 2 k-points, 4 steps) on 16 vCPUs (AMD EPYC), summing to 24 min.", "r²SCAN+U relaxation in a fixed cell (200 atoms, 2 k-points, spin-polarised, cell with vacuum, 5 steps): 6 s on one H100 GPU.", "r²SCAN+U single point, 12 runs (spin-polarised): from 7 s (40 atoms, 36 k-points) to 4.4 min (320 atoms, 3 k-points, cell with vacuum) on 16 vCPUs (AMD EPYC), summing to 23 min.", "r²SCAN+U single point (40 atoms, 54 k-points, spin-polarised): 23 s on 4 vCPUs (Intel Xeon 6975P-C).", "r²SCAN+U single point (200 atoms, 3 k-points, spin-polarised, cell with vacuum): 5 s on one H100 GPU.", "r²SCAN+U single point with band energies, 5 runs (spin-polarised): from 9 s (40 atoms, 3×3×3 k-mesh, bands at 1 k-point) to 14 min (320 atoms, 3 k-points, bands at 10 k-points, cell with vacuum) on 16 vCPUs (AMD EPYC), summing to 36 min.", "HSE06 single point (40 atoms, 3×3×3 k-mesh, spin-polarised): 43 s on 16 vCPUs (AMD EPYC).", "HSE06 single point, 2 runs (120 atoms, 4 k-points, spin-polarised, cell with vacuum): 9.9 to 10 min each on 16 vCPUs (AMD EPYC).", "HSE06 single point, with its SCF unconverged (120 atoms, 4 k-points, spin-polarised, cell with vacuum): 29 min on 32 vCPUs (AMD EPYC).", "HSE06 single point, unfinished (120 atoms, 4 k-points, spin-polarised, cell with vacuum): 20 h on 32 vCPUs (AMD EPYC).", "Together these used 686 vCPU-hours and 11 s of an H100.", "These runs were for 4 cuts of its faces together."]}}